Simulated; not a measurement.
{"formula": "Ba2BeNpSe5", "space_group": "Cmc2_1", "property": "Bader charges", "method": {"name": "r²SCAN+rVV10, with Bader's analysis of the density", "program": "our DFT code", "known_error": "In our tests on over 100 crystals, our DFT code's and VASP's mean charges of an element differed by 0.01 e in the median, and by about 0.3 e at most, in perchlorates, where our DFT code's match a calculation with all the electrons."}, "notes": ["Sites are numbered by element in the order of the structure's list, and are given only where an element's atoms differ by 0.05 e or more.", "A Bader charge is not an oxidation state: in a salt it's usually smaller, and in an alloy it also counts how the atoms share the space.", "Our own script averages the atoms' charges, and gives any maximum of the density on a bond between two like atoms of a non-metal or metalloid to those atoms.", "The values leave out spin–orbit coupling.", "The remaining notes are on the crystal's structure and ground state.", "A partly filled 5f shell has several states in r²SCAN, and a calculation can end in one that is up to 0.1 eV per atom above the lowest, with another gap and another ranking of the magnetic orders.", "The ground state's moments on neptunium are the spins alone, without the orbital moments that spin–orbit coupling brings. The real moments on neptunium, and their order, may be quite different, or they may vanish.", "r²SCAN puts the filled 5f levels of neptunium too high and the empty ones too low, so the real gap may be much wider than r²SCAN's.", "With spin–orbit coupling a gap in r²SCAN+rVV10 is usually too narrow, so it needn't be nearer the real one than the gap without.", "r²SCAN+rVV10 can choose the wrong magnetic order, or give one to a crystal that really has none."], "caution": "The crystal's structure or ground state is in some doubt; see the notes after the results.", "values": {"mean_charges_e": {"Ba": 1.45, "Be": 1.61, "Np": 1.89, "Se": -1.28}, "charges_of_unlike_sites_e": {"Se1": -1.3, "Se2": -1.16, "Se3": -1.3, "Se4": -1.19, "Se5": -1.46}, "mean_basin_volumes_Å3": {"Ba": 26.6, "Be": 2.8, "Np": 20.3, "Se": 35.8}}, "structure": {"cell": {"a": 4.22, "b": 18.143, "c": 13.343}, "sites": [["Ba", "4a", 0, 0.1164, 0], ["Ba", "4a", 0, 0.1218, 0.3548], ["Be", "4a", 0, 0.4404, 0.2763], ["Np", "4a", 0, 0.1918, 0.6667], ["Se", "4a", 0, 0.0389, 0.6868], ["Se", "4a", 0, 0.3024, 0.0241], ["Se", "4a", 0, 0.3151, 0.3136], ["Se", "4a", 0, 0.343, 0.6762], ["Se", "4a", 0, 0.4999, 0.4164]], "relaxed_in": "r²SCAN+rVV10", "starting_structure": "a calculated one from the Alexandria database"}, "ground_state": {"method": "r²SCAN+rVV10", "program": "our DFT code", "energy_above_hull_meV_per_atom": 31, "magnetic_order": "antiferromagnetic"}, "notes_on_the_results": {"notes": ["The remaining notes are on the crystal's structure and ground state.", "The ground state's band edges weren't searched for again with spin–orbit coupling, so its gap with that may be too wide."]}, "run_times": {"this_property": ["Our DFT code, r²SCAN+rVV10 single point with Bader charges (36 atoms, 40 k-points, spin-polarised): 11 min on 16 vCPUs (Intel Xeon)."]}}